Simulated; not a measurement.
{"formula": "Sc2(SO3)3", "space_group": "P6_3/m", "property": "electronic permittivity and Born charges", "method": {"name": "HSE06 perturbation theory, with the ions held, on the structure from r²SCAN", "program": "dft", "known_error": "In our tests of HSE06 on 19 crystals without moments, the electronic permittivity was typically 2% from the measured one, and at worst 35% too low."}, "notes": ["The indices and the reflectance, at normal incidence, hold well below the gap and above the vibrations, and the polarisability is by Clausius and Mossotti's relation. A single permittivity is a mean over directions, and the single index and the reflectance follow from the mean electronic permittivity. The principal indices are listed lowest first, and the birefringence is their spread.", "Tensors have x along a and y in the plane of a and b, and a Born tensor is that of the atom at its site's listed position, with a row for each direction of the field. An element's sites are numbered in the structure's order.", "The structure's stability wasn't tested in HSE06.", "The remaining notes are on the crystal's structure and ground state.", "The gap in r²SCAN is typically 20 to 30% too narrow, by our tests."], "structure": {"cell": {"a": 8.07, "c": 7.599}, "sites": [["Sc", "4f", "1/3", "2/3", 0.0425], ["S", "6h", 0.3162, 0.0345, 0.25], ["O", "6h", 0.1306, 0.4973, 0.25], ["O", "12i", 0.1516, 0.7259, 0.5903]], "relaxed_in": "r²SCAN", "starting_structure": "a guess, made by putting other elements into another crystal's structure, and relaxing or resizing it with learned potentials"}, "values": {"electronic_permittivity": 2.79, "refractive_index": 1.67, "principal_refractive_indices": [1.646, 1.646, 1.722], "birefringence": 0.076, "reflectance_below_the_gap": 0.063, "electronic_polarisability_Å3_per_formula_unit": 19.1, "electronic_permittivity_tensor": [[2.71, 0, 0], [0, 2.71, 0], [0, 0, 2.97]], "born_charges_e": [{"site": "Sc", "mean": 4.02, "tensor": [[3.79, -0.34, 0], [0.34, 3.79, 0], [0, 0, 4.48]]}, {"site": "S", "mean": 2.88, "tensor": [[1.62, -0.18, 0], [-0.58, 3.67, 0], [0, 0, 3.34]]}, {"site": "O1", "mean": -2.02, "tensor": [[-1.54, -1.78, 0], [-0.76, -2.78, 0], [0, 0, -1.75]]}, {"site": "O2", "mean": -1.77, "tensor": [[-2.27, 0.18, 1.19], [-0.36, -0.75, 0.35], [1.56, -0.22, -2.29]]}]}, "ground_state": {"method": "r²SCAN", "program": "dft", "energy_above_hull_meV_per_atom": 107, "magnetic_order": "none"}, "run_times": {"this_property": ["HSE06 single point (28 atoms, 2×2×2 k-mesh): 11 s on 16 vCPUs (Intel Xeon).", "HSE06 DFPT permittivity and Born charges with their ground state (28 atoms, 2×2×2 k-mesh, further k-points of its own for the field's response): 90 s on 16 vCPUs (Intel Xeon).", "Together these used 27 vCPU-minutes."]}}